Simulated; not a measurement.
{"formula": "ScNb6Sn5", "space_group": "R-3m", "property": "electric field gradients and quadrupole couplings", "method": {"name": "r²SCAN", "program": "dft", "known_error": "In our tests on 74 crystals, 83 quadrupole couplings of various elements lay typically 10% from the measured ones, and within 25% four times in five, though small ones can be far off."}, "notes": ["The gradients are for atoms at rest. Vzz is the tensor's principal value of largest size. A coupling is the size of eQVzz/h, for the isotope's tabulated quadrupole moment Q (Stone, IAEA, INDC(NDS)-0833, 2021). A site's number counts its element's sites in the structure's order.", "Spin–orbit coupling is left out, which can move the gradients at and beside Sn. In our tests it moved some heavy elements' by next to nothing, and Bi's in Bi₂Se₃ by over half."], "values": {"sites": {"Sc": {"Vzz_1e21_V_per_m2": -2.04, "asymmetry": 0.0, "isotope": "45Sc", "quadrupole_coupling_size_MHz": 10.8, "highest_NQR_line_MHz": 2.32}, "Nb1": {"Vzz_1e21_V_per_m2": -10.3, "asymmetry": 0.23, "Vzz_axis": "at 31° to its shortest bond (to Nb)", "isotope": "93Nb", "quadrupole_coupling_size_MHz": 79.9, "highest_NQR_line_MHz": 13.3}, "Nb2": {"Vzz_1e21_V_per_m2": -11.5, "asymmetry": 0.75, "Vzz_axis": "at right angles to c", "isotope": "93Nb", "quadrupole_coupling_size_MHz": 88.9, "highest_NQR_line_MHz": 14.1}, "Sn1": {"Vzz_1e21_V_per_m2": 12.5, "asymmetry": 0.0}, "Sn2": {"Vzz_1e21_V_per_m2": 0.88, "asymmetry": 0.0}, "Sn3": {"Vzz_1e21_V_per_m2": -23.2, "asymmetry": 0.0}, "Sn4": {"Vzz_1e21_V_per_m2": -25.8, "asymmetry": 0.0}, "Sn5": {"Vzz_1e21_V_per_m2": -22.7, "asymmetry": 0.0}}}, "structure": {"cell": {"a": 5.787, "c": 51.2}, "sites": [["Sc", "6c", 0, 0, 0.0899], ["Nb", "18h", 0.1617, 0.8383, 0.4739], ["Nb", "18h", 0.1663, 0.8337, 0.2863], ["Sn", "6c", 0, 0, 0.0314], ["Sn", "6c", 0, 0, 0.1464], ["Sn", "6c", 0, 0, 0.2397], ["Sn", "6c", 0, 0, 0.3333], ["Sn", "6c", 0, 0, 0.4264]], "relaxed_in": "r²SCAN", "starting_structure": "a guess, made by putting other elements into another crystal's structure, and relaxing or resizing it with learned potentials"}, "ground_state": {"method": "r²SCAN", "program": "dft", "energy_above_hull_meV_per_atom": 0, "magnetic_order": "none"}, "notes_on_the_results": {"notes": ["By Löwdin's projections, Nb1's d orbitals hold 4.38 electrons, and dxy + dx²−y² − (dxz + dyz)/2 − dz² is −0.19, with z along the axis of Vzz; Nb2's d orbitals hold 4.40 electrons, and dxy + dx²−y² − (dxz + dyz)/2 − dz² is −0.18, with z along the axis of Vzz. These counts move charge from anions to cations, so they compare only between sites with like neighbours, and to about 0.03 electron. A positive imbalance makes Vzz more positive, but uneven p orbitals, which aren't counted, often outweigh it.", "At Sc, Sn1, Sn2, Sn3, Sn4 and Sn5, a coarser mesh of k-points may change the gradient by up to a quarter, or by 0.04 × 10²¹ V/m² where it is small."]}, "run_times": {"this_property": ["r²SCAN single point with electric field gradients, 2 runs (24 atoms): 20 s (196 k-points) and 28 s (432 k-points) on 16 vCPUs (Intel Xeon).", "r²SCAN single point (24 atoms, 196 k-points): 34 s on 16 vCPUs (Intel Xeon).", "Together these used 22 vCPU-minutes."]}}